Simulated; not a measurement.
{"formula": "Zn8TeSe7", "space_group": "F-43m", "property": "point defect", "of": {"defect": "Te vacancy"}, "method": {"name": "r²SCAN supercell at one k-point, searched from several starting structures in PBEsol, corrected for its size, and set against HSE06's band edges, with the energies of the states that are stable or nearly so from a larger supercell of 128 atoms", "program": "VASP 6.6.1, with our DFT code for the band edges and the permittivity, and pydefect 0.10.1 for the correction", "known_error": "Seven anion vacancies' levels were 0.6 eV from measured ones on average; formation energies were 0.5 eV off for Schottky and Frenkel pairs, nearly all in halides, and a like calculation of neutral oxygen vacancies was 0.8 eV off; those tests had no larger supercell."}, "notes": ["Charges from +2 to 0 were calculated, in a supercell of 64 atoms whose images lie 11.4 Å apart. There, at one mean-value k-point, away from Γ, VASP relaxed seven defect structures with PBEsol, and then, with r²SCAN, the best at each charge that the defect held. A relaxation stops, often at its first step in the second functional, once it is predicted to gain under 4 meV more in the first or 8 meV in the second, and that gain is counted. One that runs out of steps may have up to 50 meV left. The size correction (after Kumagai and Oba) uses a static permittivity of 9.7.", "The remaining notes are on the crystal's structure and ground state.", "The gap in r²SCAN is typically 20 to 30% too narrow, by our tests.", "With spin–orbit coupling a gap in r²SCAN is usually too narrow, so it needn't be nearer the real one than the gap without."], "caution": "Some of these results are doubtful; see the notes after them.", "values": {"host_band_gap_eV": 2.12, "stable_charges": [2, 0], "further_charges_may_be_stable": true, "transition_levels": [{"charges": "+2/0", "above_valence_band_eV": 1.13, "below_conduction_band_eV": 0.99}], "formation_energy_with_fermi_level_at_valence_band_top_eV": {"+2": -0.31, "0": 1.96}, "formation_energy_with_fermi_level_in_mid_gap_eV": 1.81, "growth_for_these_energies": {"favours_the_defect": "most", "chemical_potentials_from_elements_at_0_K_eV": {"Te": -1.14}, "in_equilibrium_with": ["the phases into which the crystal would decompose, in its place", "elemental Zn", "solid ZnSe from the Materials Project"]}, "opposite_growth": {"chemical_potentials_from_elements_at_0_K_eV": {"Te": 0.0}, "in_equilibrium_with": ["the phases into which the crystal would decompose, in its place", "elemental Te"], "adds_to_formation_energy_eV": 1.14}}, "structure": {"cell": {"a": 11.449}, "sites": [["Zn", "16e", 0.1299, 0.1299, 0.1299], ["Zn", "16e", 0.6247, 0.6247, 0.6247], ["Te", "4a", 0, 0, 0], ["Se", "4b", 0.5, 0.5, 0.5], ["Se", "24g", 0.5005, 0.25, 0.25]], "relaxed_in": "r²SCAN", "starting_structure": "an ordered model of a disordered alloy, made by putting other elements into a structure from the Materials Project or the Crystallography Open Database and relaxing it with the learned potential PET-OMat"}, "ground_state": {"method": "r²SCAN", "program": "our DFT code", "energy_above_hull_meV_per_atom": 13, "magnetic_order": "none"}, "notes_on_the_results": {"notes": ["Aligned by the mean electrostatic potential, HSE06's valence-band top lies 0.31 eV below r²SCAN's, and its conduction-band bottom 0.22 eV above r²SCAN's, whose gap is 1.60 eV with the supercell's settings. These values leave out spin–orbit coupling, which narrows the ground state's gap by 0.16 eV. Unless it is said below, a deep level stays put while those edges move, so its depth changes by that edge's shift.", "With r²SCAN, VASP also relaxed the states that are stable or nearly so in a larger supercell, of 128 atoms whose images lie 16.2 Å apart, and corrected them likewise. That changed their energies by +0.03 eV at +2 and +0.02 eV at 0. The results include those changes, while the structures and any other state's energy are the first cell's. Counting from the valence-band top, the first cell alone gave (+2/0) at 1.14 eV.", "The level (+2/0) takes more than one electron at once (negative U), and there the charge +1 lies 0.91 eV higher by a hydrogen-like estimate.", "At a charge of +2, its 4 nearest Zn (at first 2.58 Å away) move about 0.4 Å outwards. At a charge of 0, its 4 nearest Zn (at first 2.58 Å away) move by up to 0.4 Å outwards and 0.7 Å inwards.", "These energies put the crystal 13 meV per atom above its competing phases of other formulas, which is within the functional's error, so it is taken as level with them, which narrows the chemical potentials' range or fixes them.", "No run was made at a negative charge, since the search stops where PBEsol shows no level of the defect's own for more electrons, so such a state isn't ruled out.", "With the Fermi level less than 0.16 eV above the valence-band top its energy is below zero, so it would form until it had pushed the Fermi level back."]}, "run_times": {"this_property": ["Our DFT code, r²SCAN single point (16 atoms, 3×3×3 k-mesh): 9 s on 4 vCPUs (Intel Xeon 6975P-C).", "Our DFT code, HSE06 single point with band energies (16 atoms, 3×3×3 k-mesh, bands at 1 k-point): 46 s on 16 vCPUs (AMD EPYC).", "Our DFT code, r²SCAN single point with band energies (16 atoms, 4×4×4 k-mesh, bands at 4 k-points): 11 s on 4 vCPUs (AMD EPYC).", "Our DFT code, r²SCAN DFPT Γ-point phonons, permittivity and Born charges with their ground state (16 atoms, 4×4×4 k-mesh, 4×4×4 k-mesh for the density and further k-points of its own for the field's response): 81 s on 16 vCPUs (AMD EPYC).", "pydefect, finite-size charge corrections, 6 runs: 2 to 4 s each on 4 vCPUs (AMD EPYC), summing to 18 s.", "Its runs, timed or not, include those on the perfect crystal, and any on an element, but not those behind its hull of competing phases."]}}